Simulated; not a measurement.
{"material": "amorphous Ca₀.₉Hf₀.₁O₁.₁ on GaN", "family": "amorphous insulators on GaN and silicon carbide", "design": {"channel": "GaN", "host": "Ca", "guest": "Hf", "share": 0.1, "nitrogen": 0}, "what": "one periodic stack of amorphous Ca₀.₉Hf₀.₁O₁.₁ and GaN(0001), with two interfaces", "formula": "Ca50Ga120Hf5H18N120O69", "method": "Quenched from the melt with the learned potential PET-MAD, and partly relaxed in r²SCAN with the channel's inner planes held. The barriers use this stack's line-up, HSE06 edges for the channel, and dielectric-dependent PBE0 edges for the vibrating glass. The channel is two mirrored halves, whose backs are capped with hydrogen and face each other across a gap.", "check_against_measurements": {"summary": "Barriers for holes were compared with 18 photoemission values from three groups, mostly of simple oxides on GaN. A change of insulator within one group's values was 0.63 eV off, against 1.03 eV for predicting no change, but among the metal oxides alone it was hardly better than predicting no change. Barriers for electrons failed the same check (1.6 eV off, no better than no change), and oxynitrides, the interface's own dipole and the other properties are unchecked.", "properties": {"barrier for holes": {"bar": "missed, with an error in a change of 0.63 eV, where 0.5 was allowed and predicting no change gives 1.03", "least_change_taken_as_resolved": "0.65 eV"}}, "failed": {"barrier for electrons": "an error in a change of 1.63 eV, against a bar of 0.50 and 1.60 for predicting no change"}}, "known_limit": "Against 12 measured cases on GaN and SiC, ten of this method's conduction edges were within about 0.8 eV, as often high as low. MgO's was about 3 eV too low, and that of an oxide of Al and Ti 1.5 eV too high. So a change in the barrier for electrons between insulators was no better than predicting none.", "caveats": ["By our own rule, a cell is partly crystallised if its cations' strongest Bragg peak is over half a perfect crystal's. Glassy ones have 0.15 to 0.4 of it, and some lie between.", "The hybrid's gaps of these glasses can miss those of real films by about 2 eV either way. Silica's is 9.9 eV against a measured 8.9 (Afanas'ev and Stesmans, 2000), and MgO's barriers on GaN are 2.3 eV for holes and 0.1 for electrons, against a measured 1.2 and 2.8 (Supardan and colleagues, 2019)."], "quench_ps": 13.8, "partly_crystallised": false, "strongest_bragg_peak_of_the_cations": 0.403, "barriers_ev": {"electrons": 1.744, "holes": 0.016}, "r2scan_gap_at_one_k_point_ev": 1.214, "largest_force_left_ev_angstrom": 0.068, "structure_from_learned_potential": {"lattice_angstrom": [[9.567, 5.524, 0.0], [-9.567, 5.524, 0.0], [0.0, 0.0, 50.627]], "sites_fractional": [["Ga", 0.9989, 0.4972, 0.5474], ["Ga", 0.1689, 0.8384, 0.5585], ["Ga", 0.9891, 0.9932, 0.5559], ["Ga", 0.1694, 0.3394, 0.5561], ["Ga", 0.3357, 0.6657, 0.5466], ["Ga", 0.3276, 0.1605, 0.5571], ["Ga", 0.5098, 0.5071, 0.5574], ["Ga", 0.6672, 0.8333, 0.5547], ["Ga", 0.497, 0.998, 0.554], ["Ga", 0.6636, 0.3303, 0.5479], ["Ga", 0.8421, 0.6654, 0.5561], ["Ga", 0.8364, 0.17, 0.5563], ["N", 0.1664, 0.6681, 0.5428], ["N", 0.3312, 0.9985, 0.5419], ["N", 0.162, 0.1666, 0.5435], ["N", 0.3403, 0.5006, 0.5412], ["N", 0.4996, 0.834, 0.5401], ["N", 0.4967, 0.3328, 0.543], ["N", 0.6748, 0.6677, 0.5424], ["N", 0.8289, 0.0028, 0.5414], ["N", 0.6665, 0.1649, 0.5416], ["N", 0.8322, 0.4958, 0.54], ["N", 0.0049, 0.8322, 0.5422], ["N", 0.0022, 0.3332, 0.5409], ["Ga", 0.1668, 0.6696, 0.5019], ["Ga", 0.3324, 1.0, 0.5037], ["Ga", 0.1654, 0.1656, 0.5044], ["Ga", 0.3343, 0.4975, 0.5024], ["Ga", 0.5027, 0.8356, 0.5018], ["Ga", 0.4968, 0.3329, 0.5032], ["Ga", 0.6678, 0.6668, 0.5039], ["Ga", 0.8333, 0.0002, 0.5034], ["Ga", 0.6672, 0.1648, 0.5025], ["Ga", 0.8325, 0.5012, 0.5012], ["Ga", 0.001, 0.8338, 0.5039], ["Ga", 0.0002, 0.3305, 0.5023], ["N", 0.0, 0.5, 0.4903], ["N", 0.1667, 0.8333, 0.4903], ["N", 0.0, 0.0, 0.4903], ["N", 0.1667, 0.3333, 0.4903], ["N", 0.3333, 0.6667, 0.4903], ["N", 0.3333, 0.1667, 0.4903], ["N", 0.5, 0.5, 0.4903], ["N", 0.6667, 0.8333, 0.4903], ["N", 0.5, 0.0, 0.4903], ["N", 0.6667, 0.3333, 0.4903], ["N", 0.8333, 0.6667, 0.4903], ["N", 0.8333, 0.1667, 0.4903], ["Ga", 0.0, 0.5, 0.4516], ["Ga", 0.1667, 0.8333, 0.4516], ["Ga", 0.0, 0.0, 0.4516], ["Ga", 0.1667, 0.3333, 0.4516], ["Ga", 0.3333, 0.6667, 0.4516], ["Ga", 0.3333, 0.1667, 0.4516], ["Ga", 0.5, 0.5, 0.4516], ["Ga", 0.6667, 0.8333, 0.4516], ["Ga", 0.5, 0.0, 0.4516], ["Ga", 0.6667, 0.3333, 0.4516], ["Ga", 0.8333, 0.6667, 0.4516], ["Ga", 0.8333, 0.1667, 0.4516], ["N", 0.1667, 0.6667, 0.439], ["N", 0.3333, 1.0, 0.439], ["N", 0.1667, 0.1667, 0.439], ["N", 0.3333, 0.5, 0.439], ["N", 0.5, 0.8333, 0.439], ["N", 0.5, 0.3333, 0.439], ["N", 0.6667, 0.6667, 0.439], ["N", 0.8333, 1.0, 0.439], ["N", 0.6667, 0.1667, 0.439], ["N", 0.8333, 0.5, 0.439], ["N", 0.0, 0.8333, 0.439], ["N", 1.0, 0.3333, 0.439], ["Ga", 0.1667, 0.6667, 0.4003], ["Ga", 0.3333, 1.0, 0.4003], ["Ga", 0.1667, 0.1667, 0.4003], ["Ga", 0.3333, 0.5, 0.4003], ["Ga", 0.5, 0.8333, 0.4003], ["Ga", 0.5, 0.3333, 0.4003], ["Ga", 0.6667, 0.6667, 0.4003], ["Ga", 0.8333, 1.0, 0.4003], ["Ga", 0.6667, 0.1667, 0.4003], ["Ga", 0.8333, 0.5, 0.4003], ["Ga", 0.0, 0.8333, 0.4003], ["Ga", 1.0, 0.3333, 0.4003], ["N", 0.0, 0.5, 0.3877], ["N", 0.1667, 0.8333, 0.3877], ["N", 0.0, 0.0, 0.3877], ["N", 0.1667, 0.3333, 0.3877], ["N", 0.3333, 0.6667, 0.3877], ["N", 0.3333, 0.1667, 0.3877], ["N", 0.5, 0.5, 0.3877], ["N", 0.6667, 0.8333, 0.3877], ["N", 0.5, 0.0, 0.3877], ["N", 0.6667, 0.3333, 0.3877], ["N", 0.8333, 0.6667, 0.3877], ["N", 0.8333, 0.1667, 0.3877], ["Ga", 0.0, 0.5, 0.349], ["Ga", 0.1667, 0.8333, 0.349], ["Ga", 0.0, 0.0, 0.349], ["Ga", 0.1667, 0.3333, 0.349], ["Ga", 0.3333, 0.6667, 0.349], ["Ga", 0.3333, 0.1667, 0.349], ["Ga", 0.5, 0.5, 0.349], ["Ga", 0.6667, 0.8333, 0.349], ["Ga", 0.5, 0.0, 0.349], ["Ga", 0.6667, 0.3333, 0.349], ["Ga", 0.8333, 0.6667, 0.349], ["Ga", 0.8333, 0.1667, 0.349], ["N", 0.1667, 0.6667, 0.3364], ["N", 0.3333, 1.0, 0.3364], ["N", 0.1667, 0.1667, 0.3364], ["N", 0.3333, 0.5, 0.3364], ["N", 0.5, 0.8333, 0.3364], ["N", 0.5, 0.3333, 0.3364], ["N", 0.6667, 0.6667, 0.3364], ["N", 0.8333, 1.0, 0.3364], ["N", 0.6667, 0.1667, 0.3364], ["N", 0.8333, 0.5, 0.3364], ["N", 0.0, 0.8333, 0.3364], ["N", 1.0, 0.3333, 0.3364], ["H", 0.3333, 1.0, 0.3162], ["H", 0.1667, 0.1667, 0.3162], ["H", 0.3333, 0.5, 0.3162], ["H", 0.5, 0.8333, 0.3162], ["H", 0.6667, 0.6667, 0.3162], ["H", 0.6667, 0.1667, 0.3162], ["H", 0.8333, 0.5, 0.3162], ["H", 0.0, 0.8333, 0.3162], ["H", 1.0, 0.3333, 0.3162], ["Ga", 0.9914, 0.5165, 0.0014], ["Ga", 0.1701, 0.8289, 0.9969], ["Ga", 0.0119, 0.9945, 0.9975], ["Ga", 0.157, 0.3288, 0.9972], ["Ga", 0.3394, 0.6629, 0.9986], ["Ga", 0.3423, 0.1759, 0.997], ["Ga", 0.4988, 0.4972, 0.9989], ["Ga", 0.6791, 0.8426, 0.9991], ["Ga", 0.4956, 0.9931, 0.0071], ["Ga", 0.6789, 0.3287, 0.0009], ["Ga", 0.8451, 0.6586, 0.0016], ["Ga", 0.8361, 0.1711, 0.0056], ["N", 0.1741, 0.6669, 0.012], ["N", 0.3336, 0.0035, 0.0117], ["N", 0.1707, 0.1682, 0.0108], ["N", 0.3293, 0.4918, 0.0118], ["N", 0.5064, 0.8315, 0.0131], ["N", 0.5094, 0.335, 0.0115], ["N", 0.6734, 0.6685, 0.0102], ["N", 0.8467, 0.0071, 0.0118], ["N", 0.6643, 0.1572, 0.0146], ["N", 0.8247, 0.4918, 0.0174], ["N", 0.0071, 0.8313, 0.013], ["N", 0.9985, 0.3436, 0.0118], ["Ga", 0.1683, 0.6677, 0.0507], ["Ga", 0.3304, 0.0006, 0.0512], ["Ga", 0.1674, 0.1671, 0.0499], ["Ga", 0.3325, 0.4984, 0.0505], ["Ga", 0.5005, 0.831, 0.052], ["Ga", 0.501, 0.3336, 0.0505], ["Ga", 0.6676, 0.6659, 0.0503], ["Ga", 0.8356, 0.9993, 0.0514], ["Ga", 0.6666, 0.1673, 0.0533], ["Ga", 0.8326, 0.4993, 0.0539], ["Ga", 0.0014, 0.8335, 0.0511], ["Ga", 0.0024, 0.3369, 0.0515], ["N", 0.0, 0.5, 0.0639], ["N", 0.1667, 0.8333, 0.0639], ["N", 0.0, 0.0, 0.0639], ["N", 0.1667, 0.3333, 0.0639], ["N", 0.3333, 0.6667, 0.0639], ["N", 0.3333, 0.1667, 0.0639], ["N", 0.5, 0.5, 0.0639], ["N", 0.6667, 0.8333, 0.0639], ["N", 0.5, 0.0, 0.0639], ["N", 0.6667, 0.3333, 0.0639], ["N", 0.8333, 0.6667, 0.0639], ["N", 0.8333, 0.1667, 0.0639], ["Ga", 0.0, 0.5, 0.1026], ["Ga", 0.1667, 0.8333, 0.1026], ["Ga", 0.0, 0.0, 0.1026], ["Ga", 0.1667, 0.3333, 0.1026], ["Ga", 0.3333, 0.6667, 0.1026], ["Ga", 0.3333, 0.1667, 0.1026], ["Ga", 0.5, 0.5, 0.1026], ["Ga", 0.6667, 0.8333, 0.1026], ["Ga", 0.5, 0.0, 0.1026], ["Ga", 0.6667, 0.3333, 0.1026], ["Ga", 0.8333, 0.6667, 0.1026], ["Ga", 0.8333, 0.1667, 0.1026], ["N", 0.1667, 0.6667, 0.1152], ["N", 0.3333, 1.0, 0.1152], ["N", 0.1667, 0.1667, 0.1152], ["N", 0.3333, 0.5, 0.1152], ["N", 0.5, 0.8333, 0.1152], ["N", 0.5, 0.3333, 0.1152], ["N", 0.6667, 0.6667, 0.1152], ["N", 0.8333, 1.0, 0.1152], ["N", 0.6667, 0.1667, 0.1152], ["N", 0.8333, 0.5, 0.1152], ["N", 0.0, 0.8333, 0.1152], ["N", 1.0, 0.3333, 0.1152], ["Ga", 0.1667, 0.6667, 0.1539], ["Ga", 0.3333, 1.0, 0.1539], ["Ga", 0.1667, 0.1667, 0.1539], ["Ga", 0.3333, 0.5, 0.1539], ["Ga", 0.5, 0.8333, 0.1539], ["Ga", 0.5, 0.3333, 0.1539], ["Ga", 0.6667, 0.6667, 0.1539], ["Ga", 0.8333, 1.0, 0.1539], ["Ga", 0.6667, 0.1667, 0.1539], ["Ga", 0.8333, 0.5, 0.1539], ["Ga", 0.0, 0.8333, 0.1539], ["Ga", 1.0, 0.3333, 0.1539], ["N", 0.0, 0.5, 0.1665], ["N", 0.1667, 0.8333, 0.1665], ["N", 0.0, 0.0, 0.1665], ["N", 0.1667, 0.3333, 0.1665], ["N", 0.3333, 0.6667, 0.1665], ["N", 0.3333, 0.1667, 0.1665], ["N", 0.5, 0.5, 0.1665], ["N", 0.6667, 0.8333, 0.1665], ["N", 0.5, 0.0, 0.1665], ["N", 0.6667, 0.3333, 0.1665], ["N", 0.8333, 0.6667, 0.1665], ["N", 0.8333, 0.1667, 0.1665], ["Ga", 0.0, 0.5, 0.2052], ["Ga", 0.1667, 0.8333, 0.2052], ["Ga", 0.0, 0.0, 0.2052], ["Ga", 0.1667, 0.3333, 0.2052], ["Ga", 0.3333, 0.6667, 0.2052], ["Ga", 0.3333, 0.1667, 0.2052], ["Ga", 0.5, 0.5, 0.2052], ["Ga", 0.6667, 0.8333, 0.2052], ["Ga", 0.5, 0.0, 0.2052], ["Ga", 0.6667, 0.3333, 0.2052], ["Ga", 0.8333, 0.6667, 0.2052], ["Ga", 0.8333, 0.1667, 0.2052], ["N", 0.1667, 0.6667, 0.2178], ["N", 0.3333, 1.0, 0.2178], ["N", 0.1667, 0.1667, 0.2178], ["N", 0.3333, 0.5, 0.2178], ["N", 0.5, 0.8333, 0.2178], ["N", 0.5, 0.3333, 0.2178], ["N", 0.6667, 0.6667, 0.2178], ["N", 0.8333, 1.0, 0.2178], ["N", 0.6667, 0.1667, 0.2178], ["N", 0.8333, 0.5, 0.2178], ["N", 0.0, 0.8333, 0.2178], ["N", 1.0, 0.3333, 0.2178], ["H", 0.3333, 1.0, 0.238], ["H", 0.1667, 0.1667, 0.238], ["H", 0.3333, 0.5, 0.238], ["H", 0.5, 0.8333, 0.238], ["H", 0.6667, 0.6667, 0.238], ["H", 0.6667, 0.1667, 0.238], ["H", 0.8333, 0.5, 0.238], ["H", 0.0, 0.8333, 0.238], ["H", 1.0, 0.3333, 0.238], ["O", 0.2106, 0.8282, 0.7655], ["O", 0.066, 0.1556, 0.6385], ["O", 0.3282, 0.7623, 0.636], ["Ca", 0.8585, 0.4809, 0.8278], ["Hf", 0.1655, 0.8093, 0.8056], ["Ca", 0.5918, 0.8285, 0.8316], ["O", 0.9085, 0.2224, 0.9125], ["O", 0.2876, 0.0221, 0.6466], ["O", 0.6454, 0.7773, 0.6447], ["O", 0.9704, 0.7773, 0.8939], ["Ca", 0.1275, 0.8691, 0.6764], ["O", 0.4479, 0.6122, 0.808], ["O", 0.3699, 0.2087, 0.9609], ["Ca", 0.423, 0.6037, 0.8795], ["O", 0.4726, 0.347, 0.6843], ["Ca", 0.4746, 0.1383, 0.6734], ["O", 0.1858, 0.835, 0.5949], ["O", 0.8572, 0.6199, 0.5898], ["O", 0.7041, 0.8734, 0.963], ["O", 0.3213, 0.3836, 0.8923], ["O", 0.8531, 0.8232, 0.7484], ["O", 0.1167, 0.6967, 0.7042], ["O", 0.9313, 0.938, 0.5893], ["Ca", 0.3187, 0.4648, 0.7238], ["O", 0.0225, 0.961, 0.9623], ["O", 0.6197, 0.0437, 0.8481], ["O", 0.6255, 0.8128, 0.5893], ["Ca", 0.1587, 0.4825, 0.8314], ["Ca", 0.2336, 0.5746, 0.6663], ["Ca", 0.2004, 0.1459, 0.8233], ["Ca", 0.3737, 0.9146, 0.8602], ["Ca", 0.7674, 0.7405, 0.6102], ["O", 0.8468, 0.2006, 0.5914], ["Ca", 0.457, 0.2837, 0.8797], ["O", 0.4385, 0.6659, 0.6965], ["Ca", 0.9615, 0.7377, 0.9394], ["O", 0.4892, 0.7299, 0.9147], ["O", 0.4884, 0.4969, 0.9621], ["Ca", 0.8539, 0.1544, 0.8228], ["Ca", 0.9481, 0.3877, 0.9415], ["O", 0.9689, 0.3191, 0.853], ["Ca", 0.0118, 0.6503, 0.6216], ["O", 0.6382, 0.3485, 0.9058], ["Hf", 0.1239, 0.9683, 0.879], ["Ca", 0.7022, 0.3961, 0.7728], ["Ca", 0.0664, 0.2376, 0.882], ["Ca", 0.8937, 0.9544, 0.6636], ["Ca", 0.0198, 0.3166, 0.6216], ["Ca", 0.2867, 0.3384, 0.9375], ["O", 0.1261, 0.3664, 0.697], ["Ca", 0.3323, 0.7845, 0.7241], ["O", 0.4118, 0.2643, 0.8009], ["O", 0.3146, 0.1432, 0.5926], ["O", 0.9011, 0.5213, 0.8713], ["Ca", 0.9999, 0.1379, 0.7181], ["Hf", 0.0833, 0.6693, 0.8827], ["O", 0.4639, 0.9825, 0.7023], ["Ca", 0.6581, 0.7877, 0.7237], ["O", 0.8814, 0.1608, 0.7524], ["O", 0.7659, 0.5981, 0.8038], ["O", 0.5347, 0.8401, 0.7517], ["Ca", 0.5618, 0.4936, 0.8257], ["O", 0.3097, 0.088, 0.8587], ["O", 0.9407, 0.6113, 0.9746], ["Ca", 0.5498, 0.1702, 0.8214], ["O", 0.0882, 0.9423, 0.8011], ["O", 0.1276, 0.0912, 0.9098], ["O", 0.0714, 0.5988, 0.9201], ["Ca", 0.6889, 0.0103, 0.6113], ["Ca", 0.327, 0.3325, 0.6113], ["Ca", 0.217, 0.2457, 0.6719], ["O", 0.3632, 0.8845, 0.8149], ["O", 0.5367, 0.5259, 0.747], ["Ca", 0.6468, 0.0704, 0.7378], ["O", 0.1879, 0.3947, 0.5903], ["Ca", 0.5949, 0.3948, 0.7221], ["O", 0.1064, 0.8068, 0.8481], ["Hf", 0.5751, 0.6939, 0.9446], ["O", 0.7785, 0.2932, 0.801], ["Ca", 0.6181, 0.3946, 0.9458], ["O", 0.5536, 0.0432, 0.6421], ["O", 0.107, 0.2855, 0.8051], ["O", 0.7173, 0.6416, 0.931], ["O", 0.0981, 0.3004, 0.962], ["O", 0.1979, 0.2046, 0.75], ["O", 0.392, 0.6793, 0.9644], ["Ca", 0.5287, 0.5661, 0.6678], ["Ca", 0.0083, 0.3686, 0.7716], ["Ca", 0.235, 0.0172, 0.9392], ["O", 0.9622, 0.8025, 0.6433], ["Ca", 0.7441, 0.583, 0.8871], ["O", 0.216, 0.8425, 0.9621], ["Ca", 0.931, 0.0676, 0.9387], ["O", 0.0156, 0.4869, 0.6498], ["O", 0.7851, 0.9162, 0.8077], ["Ca", 0.7766, 0.2786, 0.8799], ["Ca", 0.3254, 0.1055, 0.7615], ["O", 0.8368, 0.4839, 0.7342], ["O", 0.6324, 0.6668, 0.8577], ["Ca", 0.4413, 0.6589, 0.6135], ["O", 0.2319, 0.5235, 0.7571], ["Ca", 0.2991, 0.7496, 0.9324], ["Ca", 0.9897, 0.7185, 0.7408], ["Ca", 0.6751, 0.7067, 0.7774], ["Ca", 0.9626, 0.0257, 0.7734], ["O", 0.0232, 0.035, 0.8557], ["Ca", 0.1087, 0.9984, 0.6162], ["O", 0.499, 0.9867, 0.5894], ["O", 0.747, 0.3182, 0.9682], ["Ca", 0.5557, 0.8886, 0.6728], ["O", 0.2482, 0.8881, 0.9002], ["O", 0.7622, 0.977, 0.6971], ["O", 0.5116, 0.5143, 0.5932], ["O", 0.2509, 0.6569, 0.8671], ["O", 0.3378, 0.4726, 0.6449], ["O", 0.6249, 0.358, 0.8482], ["Ca", 0.319, 0.3908, 0.7791], ["Hf", 0.3693, 0.9434, 0.6204], ["Ca", 0.8916, 0.824, 0.8308], ["Ca", 0.9757, 0.4665, 0.6981], ["Ca", 0.3627, 0.718, 0.7804], ["O", 0.0808, 0.5989, 0.8064], ["O", 0.08, 0.029, 0.6906], ["O", 0.5495, 0.2128, 0.7484]]}, "structure_after_r2scan": {"lattice_angstrom": [[9.567, 5.524, 0.0], [-9.567, 5.524, 0.0], [0.0, 0.0, 50.627]], "sites_fractional": [["Ga", 0.9981, 0.4975, 0.5485], ["Ga", 0.1675, 0.8401, 0.5583], ["Ga", 0.9887, 0.9939, 0.5556], ["Ga", 0.1677, 0.3392, 0.5558], ["Ga", 0.3346, 0.6655, 0.5473], ["Ga", 0.3268, 0.1624, 0.5572], ["Ga", 0.5084, 0.509, 0.5573], ["Ga", 0.6672, 0.8355, 0.5549], ["Ga", 0.4954, 0.9986, 0.554], ["Ga", 0.6639, 0.3316, 0.5488], ["Ga", 0.8404, 0.6668, 0.5564], ["Ga", 0.8355, 0.1716, 0.556], ["N", 0.1657, 0.6689, 0.5428], ["N", 0.3303, 0.0003, 0.5419], ["N", 0.1612, 0.167, 0.5432], ["N", 0.3388, 0.5008, 0.541], ["N", 0.4984, 0.8344, 0.5403], ["N", 0.4971, 0.3345, 0.5431], ["N", 0.674, 0.6697, 0.5424], ["N", 0.8287, 0.0043, 0.5413], ["N", 0.6651, 0.1656, 0.5415], ["N", 0.8321, 0.4972, 0.5403], ["N", 0.0034, 0.8324, 0.542], ["N", 0.0013, 0.3342, 0.5407], ["Ga", 0.1665, 0.6695, 0.5024], ["Ga", 0.3322, 0.0002, 0.5038], ["Ga", 0.1652, 0.1657, 0.5045], ["Ga", 0.3342, 0.4978, 0.5026], ["Ga", 0.5024, 0.8355, 0.5022], ["Ga", 0.497, 0.3331, 0.5035], ["Ga", 0.6679, 0.6672, 0.5041], ["Ga", 0.8332, 0.0004, 0.5035], ["Ga", 0.667, 0.1652, 0.5028], ["Ga", 0.8326, 0.5012, 0.5017], ["Ga", 0.0007, 0.8337, 0.504], ["Ga", 0.0001, 0.3311, 0.5025], ["N", 0.0, 0.5, 0.4903], ["N", 0.1667, 0.8333, 0.4903], ["N", 0.0, 0.0, 0.4903], ["N", 0.1667, 0.3333, 0.4903], ["N", 0.3333, 0.6667, 0.4903], ["N", 0.3333, 0.1667, 0.4903], ["N", 0.5, 0.5, 0.4903], ["N", 0.6667, 0.8333, 0.4903], ["N", 0.5, 0.0, 0.4903], ["N", 0.6667, 0.3333, 0.4903], ["N", 0.8333, 0.6667, 0.4903], ["N", 0.8333, 0.1667, 0.4903], ["Ga", 0.0, 0.5, 0.4516], ["Ga", 0.1667, 0.8333, 0.4516], ["Ga", 0.0, 0.0, 0.4516], ["Ga", 0.1667, 0.3333, 0.4516], ["Ga", 0.3333, 0.6667, 0.4516], ["Ga", 0.3333, 0.1667, 0.4516], ["Ga", 0.5, 0.5, 0.4516], ["Ga", 0.6667, 0.8333, 0.4516], ["Ga", 0.5, 0.0, 0.4516], ["Ga", 0.6667, 0.3333, 0.4516], ["Ga", 0.8333, 0.6667, 0.4516], ["Ga", 0.8333, 0.1667, 0.4516], ["N", 0.1667, 0.6667, 0.439], ["N", 0.3333, 1.0, 0.439], ["N", 0.1667, 0.1667, 0.439], ["N", 0.3333, 0.5, 0.439], ["N", 0.5, 0.8333, 0.439], ["N", 0.5, 0.3333, 0.439], ["N", 0.6667, 0.6667, 0.439], ["N", 0.8333, 1.0, 0.439], ["N", 0.6667, 0.1667, 0.439], ["N", 0.8333, 0.5, 0.439], ["N", 0.0, 0.8333, 0.439], ["N", 1.0, 0.3333, 0.439], ["Ga", 0.1667, 0.6667, 0.4003], ["Ga", 0.3333, 1.0, 0.4003], ["Ga", 0.1667, 0.1667, 0.4003], ["Ga", 0.3333, 0.5, 0.4003], ["Ga", 0.5, 0.8333, 0.4003], ["Ga", 0.5, 0.3333, 0.4003], ["Ga", 0.6667, 0.6667, 0.4003], ["Ga", 0.8333, 1.0, 0.4003], ["Ga", 0.6667, 0.1667, 0.4003], ["Ga", 0.8333, 0.5, 0.4003], ["Ga", 0.0, 0.8333, 0.4003], ["Ga", 1.0, 0.3333, 0.4003], ["N", 0.0, 0.5, 0.3877], ["N", 0.1667, 0.8333, 0.3877], ["N", 0.0, 0.0, 0.3877], ["N", 0.1667, 0.3333, 0.3877], ["N", 0.3333, 0.6667, 0.3877], ["N", 0.3333, 0.1667, 0.3877], ["N", 0.5, 0.5, 0.3877], ["N", 0.6667, 0.8333, 0.3877], ["N", 0.5, 0.0, 0.3877], ["N", 0.6667, 0.3333, 0.3877], ["N", 0.8333, 0.6667, 0.3877], ["N", 0.8333, 0.1667, 0.3877], ["Ga", 0.0, 0.5, 0.349], ["Ga", 0.1667, 0.8333, 0.349], ["Ga", 0.0, 0.0, 0.349], ["Ga", 0.1667, 0.3333, 0.349], ["Ga", 0.3333, 0.6667, 0.349], ["Ga", 0.3333, 0.1667, 0.349], ["Ga", 0.5, 0.5, 0.349], ["Ga", 0.6667, 0.8333, 0.349], ["Ga", 0.5, 0.0, 0.349], ["Ga", 0.6667, 0.3333, 0.349], ["Ga", 0.8333, 0.6667, 0.349], ["Ga", 0.8333, 0.1667, 0.349], ["N", 0.1667, 0.6667, 0.3364], ["N", 0.3333, 1.0, 0.3364], ["N", 0.1667, 0.1667, 0.3364], ["N", 0.3333, 0.5, 0.3364], ["N", 0.5, 0.8333, 0.3364], ["N", 0.5, 0.3333, 0.3364], ["N", 0.6667, 0.6667, 0.3364], ["N", 0.8333, 1.0, 0.3364], ["N", 0.6667, 0.1667, 0.3364], ["N", 0.8333, 0.5, 0.3364], ["N", 0.0, 0.8333, 0.3364], ["N", 1.0, 0.3333, 0.3364], ["H", 0.3333, 1.0, 0.3162], ["H", 0.1667, 0.1667, 0.3162], ["H", 0.3333, 0.5, 0.3162], ["H", 0.5, 0.8333, 0.3162], ["H", 0.6667, 0.6667, 0.3162], ["H", 0.6667, 0.1667, 0.3162], ["H", 0.8333, 0.5, 0.3162], ["H", 0.0, 0.8333, 0.3162], ["H", 1.0, 0.3333, 0.3162], ["Ga", 0.9899, 0.5158, 0.0014], ["Ga", 0.1674, 0.828, 0.9968], ["Ga", 0.0079, 0.993, 0.9974], ["Ga", 0.1541, 0.3281, 0.997], ["Ga", 0.3357, 0.6628, 0.9987], ["Ga", 0.3383, 0.1744, 0.9967], ["Ga", 0.4941, 0.4957, 0.9986], ["Ga", 0.6754, 0.841, 0.9987], ["Ga", 0.4943, 0.9933, 0.0063], ["Ga", 0.6752, 0.3291, 0.0004], ["Ga", 0.8436, 0.6578, 0.0014], ["Ga", 0.835, 0.1701, 0.0055], ["N", 0.1719, 0.6671, 0.0123], ["N", 0.3324, 0.0037, 0.0118], ["N", 0.1675, 0.1672, 0.0108], ["N", 0.3266, 0.4918, 0.012], ["N", 0.5043, 0.8315, 0.013], ["N", 0.506, 0.3344, 0.0113], ["N", 0.671, 0.6671, 0.01], ["N", 0.8431, 0.005, 0.0118], ["N", 0.6634, 0.158, 0.0142], ["N", 0.8227, 0.4906, 0.0174], ["N", 0.0049, 0.8309, 0.0131], ["N", 0.9964, 0.3433, 0.012], ["Ga", 0.1681, 0.6677, 0.0507], ["Ga", 0.3304, 0.0008, 0.0509], ["Ga", 0.1671, 0.167, 0.0497], ["Ga", 0.3319, 0.4983, 0.0504], ["Ga", 0.5003, 0.8313, 0.0517], ["Ga", 0.5007, 0.3336, 0.0502], ["Ga", 0.6673, 0.6656, 0.05], ["Ga", 0.8353, 0.9991, 0.0512], ["Ga", 0.6662, 0.1672, 0.0528], ["Ga", 0.8323, 0.4993, 0.0537], ["Ga", 0.0013, 0.8334, 0.051], ["Ga", 0.0022, 0.3371, 0.0513], ["N", 0.0, 0.5, 0.0639], ["N", 0.1667, 0.8333, 0.0639], ["N", 0.0, 0.0, 0.0639], ["N", 0.1667, 0.3333, 0.0639], ["N", 0.3333, 0.6667, 0.0639], ["N", 0.3333, 0.1667, 0.0639], ["N", 0.5, 0.5, 0.0639], ["N", 0.6667, 0.8333, 0.0639], ["N", 0.5, 0.0, 0.0639], ["N", 0.6667, 0.3333, 0.0639], ["N", 0.8333, 0.6667, 0.0639], ["N", 0.8333, 0.1667, 0.0639], ["Ga", 0.0, 0.5, 0.1026], ["Ga", 0.1667, 0.8333, 0.1026], ["Ga", 0.0, 0.0, 0.1026], ["Ga", 0.1667, 0.3333, 0.1026], ["Ga", 0.3333, 0.6667, 0.1026], ["Ga", 0.3333, 0.1667, 0.1026], ["Ga", 0.5, 0.5, 0.1026], ["Ga", 0.6667, 0.8333, 0.1026], ["Ga", 0.5, 0.0, 0.1026], ["Ga", 0.6667, 0.3333, 0.1026], ["Ga", 0.8333, 0.6667, 0.1026], ["Ga", 0.8333, 0.1667, 0.1026], ["N", 0.1667, 0.6667, 0.1152], ["N", 0.3333, 1.0, 0.1152], ["N", 0.1667, 0.1667, 0.1152], ["N", 0.3333, 0.5, 0.1152], ["N", 0.5, 0.8333, 0.1152], ["N", 0.5, 0.3333, 0.1152], ["N", 0.6667, 0.6667, 0.1152], ["N", 0.8333, 1.0, 0.1152], ["N", 0.6667, 0.1667, 0.1152], ["N", 0.8333, 0.5, 0.1152], ["N", 0.0, 0.8333, 0.1152], ["N", 1.0, 0.3333, 0.1152], ["Ga", 0.1667, 0.6667, 0.1539], ["Ga", 0.3333, 1.0, 0.1539], ["Ga", 0.1667, 0.1667, 0.1539], ["Ga", 0.3333, 0.5, 0.1539], ["Ga", 0.5, 0.8333, 0.1539], ["Ga", 0.5, 0.3333, 0.1539], ["Ga", 0.6667, 0.6667, 0.1539], ["Ga", 0.8333, 1.0, 0.1539], ["Ga", 0.6667, 0.1667, 0.1539], ["Ga", 0.8333, 0.5, 0.1539], ["Ga", 0.0, 0.8333, 0.1539], ["Ga", 1.0, 0.3333, 0.1539], ["N", 0.0, 0.5, 0.1665], ["N", 0.1667, 0.8333, 0.1665], ["N", 0.0, 0.0, 0.1665], ["N", 0.1667, 0.3333, 0.1665], ["N", 0.3333, 0.6667, 0.1665], ["N", 0.3333, 0.1667, 0.1665], ["N", 0.5, 0.5, 0.1665], ["N", 0.6667, 0.8333, 0.1665], ["N", 0.5, 0.0, 0.1665], ["N", 0.6667, 0.3333, 0.1665], ["N", 0.8333, 0.6667, 0.1665], ["N", 0.8333, 0.1667, 0.1665], ["Ga", 0.0, 0.5, 0.2052], ["Ga", 0.1667, 0.8333, 0.2052], ["Ga", 0.0, 0.0, 0.2052], ["Ga", 0.1667, 0.3333, 0.2052], ["Ga", 0.3333, 0.6667, 0.2052], ["Ga", 0.3333, 0.1667, 0.2052], ["Ga", 0.5, 0.5, 0.2052], ["Ga", 0.6667, 0.8333, 0.2052], ["Ga", 0.5, 0.0, 0.2052], ["Ga", 0.6667, 0.3333, 0.2052], ["Ga", 0.8333, 0.6667, 0.2052], ["Ga", 0.8333, 0.1667, 0.2052], ["N", 0.1667, 0.6667, 0.2178], ["N", 0.3333, 1.0, 0.2178], ["N", 0.1667, 0.1667, 0.2178], ["N", 0.3333, 0.5, 0.2178], ["N", 0.5, 0.8333, 0.2178], ["N", 0.5, 0.3333, 0.2178], ["N", 0.6667, 0.6667, 0.2178], ["N", 0.8333, 1.0, 0.2178], ["N", 0.6667, 0.1667, 0.2178], ["N", 0.8333, 0.5, 0.2178], ["N", 0.0, 0.8333, 0.2178], ["N", 1.0, 0.3333, 0.2178], ["H", 0.3333, 1.0, 0.238], ["H", 0.1667, 0.1667, 0.238], ["H", 0.3333, 0.5, 0.238], ["H", 0.5, 0.8333, 0.238], ["H", 0.6667, 0.6667, 0.238], ["H", 0.6667, 0.1667, 0.238], ["H", 0.8333, 0.5, 0.238], ["H", 0.0, 0.8333, 0.238], ["H", 1.0, 0.3333, 0.238], ["O", 0.1899, 0.8266, 0.7654], ["O", 0.0531, 0.1596, 0.6384], ["O", 0.3234, 0.7682, 0.6358], ["Ca", 0.8369, 0.4759, 0.8279], ["Hf", 0.1444, 0.8069, 0.8053], ["Ca", 0.5735, 0.825, 0.8319], ["O", 0.8931, 0.2167, 0.9131], ["O", 0.2782, 0.0249, 0.6462], ["O", 0.6368, 0.7813, 0.6448], ["O", 0.9526, 0.7756, 0.8946], ["Ca", 0.1182, 0.8788, 0.677], ["O", 0.4302, 0.6116, 0.8083], ["O", 0.3596, 0.2042, 0.9607], ["Ca", 0.4043, 0.6, 0.8784], ["O", 0.4597, 0.3518, 0.6837], ["Ca", 0.4657, 0.1473, 0.6726], ["O", 0.1814, 0.8391, 0.5945], ["O", 0.8518, 0.6211, 0.5901], ["O", 0.6939, 0.8703, 0.9627], ["O", 0.3005, 0.3797, 0.891], ["O", 0.8315, 0.8187, 0.7486], ["O", 0.1021, 0.7028, 0.7038], ["O", 0.9302, 0.9383, 0.5887], ["Ca", 0.3079, 0.4814, 0.7241], ["O", 0.0115, 0.9552, 0.9623], ["O", 0.5992, 0.0409, 0.8483], ["O", 0.6277, 0.8224, 0.5894], ["Ca", 0.1365, 0.4788, 0.8316], ["Ca", 0.2247, 0.5824, 0.6663], ["Ca", 0.1775, 0.1413, 0.8237], ["Ca", 0.3544, 0.9138, 0.8598], ["Ca", 0.7654, 0.7464, 0.6111], ["O", 0.8429, 0.2084, 0.5908], ["Ca", 0.4394, 0.2821, 0.8784], ["O", 0.4254, 0.6744, 0.6961], ["Ca", 0.9452, 0.7296, 0.939], ["O", 0.4736, 0.7183, 0.9144], ["O", 0.4731, 0.4914, 0.9621], ["Ca", 0.8336, 0.1501, 0.8226], ["Ca", 0.9328, 0.3842, 0.9406], ["O", 0.9457, 0.3143, 0.8532], ["Ca", 0.0071, 0.6583, 0.6223], ["O", 0.6172, 0.3446, 0.9051], ["Hf", 0.1053, 0.9657, 0.8792], ["Ca", 0.6887, 0.3976, 0.7725], ["Ca", 0.0442, 0.2322, 0.8816], ["Ca", 0.8821, 0.9606, 0.6644], ["Ca", 0.0156, 0.3244, 0.6216], ["Ca", 0.2683, 0.3283, 0.9357], ["O", 0.1159, 0.3739, 0.6969], ["Ca", 0.3176, 0.7986, 0.7242], ["O", 0.3877, 0.2606, 0.8015], ["O", 0.3107, 0.1501, 0.5927], ["O", 0.8828, 0.5203, 0.8714], ["Ca", 0.9908, 0.1465, 0.719], ["Hf", 0.0653, 0.6683, 0.8825], ["O", 0.4514, 0.9913, 0.7015], ["Ca", 0.6427, 0.7944, 0.7243], ["O", 0.863, 0.1585, 0.7526], ["O", 0.7429, 0.5909, 0.8033], ["O", 0.5125, 0.8432, 0.7512], ["Ca", 0.54, 0.4877, 0.8253], ["O", 0.2888, 0.0855, 0.8589], ["O", 0.9422, 0.6121, 0.9748], ["Ca", 0.5299, 0.1652, 0.8202], ["O", 0.0652, 0.9376, 0.8015], ["O", 0.1139, 0.0912, 0.9105], ["O", 0.0541, 0.5968, 0.9201], ["Ca", 0.6847, 0.0196, 0.6116], ["Ca", 0.3265, 0.3413, 0.6117], ["Ca", 0.2052, 0.2545, 0.6723], ["O", 0.3427, 0.8874, 0.8144], ["O", 0.5153, 0.5259, 0.7465], ["Ca", 0.633, 0.0765, 0.7384], ["O", 0.1827, 0.3954, 0.5897], ["Ca", 0.5739, 0.3929, 0.7224], ["O", 0.0877, 0.806, 0.8486], ["Hf", 0.5607, 0.6888, 0.9446], ["O", 0.7606, 0.29, 0.8005], ["Ca", 0.5975, 0.3854, 0.9451], ["O", 0.5465, 0.0507, 0.6417], ["O", 0.0851, 0.2814, 0.8057], ["O", 0.7032, 0.6357, 0.9318], ["O", 0.0889, 0.2964, 0.9623], ["O", 0.1705, 0.1916, 0.7515], ["O", 0.382, 0.6796, 0.9643], ["Ca", 0.5174, 0.5721, 0.6689], ["Ca", 0.9873, 0.3655, 0.7723], ["Ca", 0.2221, 0.012, 0.939], ["O", 0.9542, 0.8102, 0.6432], ["Ca", 0.7263, 0.582, 0.8872], ["O", 0.2154, 0.8441, 0.9624], ["Ca", 0.9175, 0.0594, 0.9378], ["O", 0.0074, 0.4929, 0.6493], ["O", 0.7648, 0.9117, 0.8079], ["Ca", 0.7521, 0.2734, 0.8789], ["Ca", 0.305, 0.1019, 0.7627], ["O", 0.8185, 0.483, 0.7329], ["O", 0.6153, 0.6622, 0.8575], ["Ca", 0.4441, 0.6701, 0.6147], ["O", 0.211, 0.5184, 0.7584], ["Ca", 0.285, 0.7443, 0.9314], ["Ca", 0.9696, 0.718, 0.7408], ["Ca", 0.6539, 0.7009, 0.7777], ["Ca", 0.9429, 0.0206, 0.7734], ["O", 0.0024, 0.0317, 0.8564], ["Ca", 0.1026, 0.0071, 0.6169], ["O", 0.494, 0.9899, 0.5894], ["O", 0.7343, 0.3199, 0.9672], ["Ca", 0.5459, 0.8965, 0.6732], ["O", 0.2295, 0.884, 0.9004], ["O", 0.7492, 0.9808, 0.6971], ["O", 0.5081, 0.5216, 0.5929], ["O", 0.2324, 0.6545, 0.8672], ["O", 0.3297, 0.4803, 0.6446], ["O", 0.607, 0.3523, 0.8474], ["Ca", 0.2931, 0.3829, 0.7791], ["Hf", 0.3635, 0.9485, 0.6205], ["Ca", 0.8704, 0.8199, 0.8311], ["Ca", 0.9629, 0.4731, 0.6979], ["Ca", 0.3429, 0.7158, 0.7807], ["O", 0.0604, 0.5971, 0.8066], ["O", 0.0692, 0.0383, 0.6905], ["O", 0.5297, 0.2128, 0.7493]]}, "definitions": "The barrier for holes is the channel's valence edge less the insulator's, and that for electrons is the insulator's conduction edge less the channel's. By our own rule, the glass's valence edge passes over one filled level for every 20 anions, which in oxides usually puts it 0.2 to 0.7 eV under the highest, and with nitrogen can put it further. Its conduction edge passes over up to as many empty levels that are spread over fewer than ten atoms.", "run_times": ["r²SCAN and HSE06 on the channel's crystal (4 atoms): 11 s on 16 vCPUs (Intel Xeon).", "melt, quench and vibrations of the glass with PET-MAD, 6 runs (109 atoms): 2,020 to 2,781 s each on 4 vCPUs (AMD EPYC).", "r²SCAN relaxation of the glass in the DFT code, 6 runs (109 atoms): 121 to 894 s each on 16 vCPUs (AMD EPYC).", "levels of the glass in the DFT code, once with HSE06 and twice with dielectric-dependent PBE0, 6 runs (109 atoms): 330 to 530 s each on 16 vCPUs (AMD EPYC).", "melt and quench of the insulator on the channel with PET-MAD, 10 runs (292 atoms): 1,151 to 2,296 s each on 16 vCPUs (AMD EPYC).", "r²SCAN relaxation of the stack in the DFT code, 10 runs (382 atoms): 377 to 1,140 s each on 16 vCPUs (AMD EPYC, Intel Xeon)."]}